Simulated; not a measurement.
{"material": "amorphous Si₃N₄", "defect": "interstitial Co", "method": "These results are calculated by density functional theory, in the hybrid HSE06 unless a key names another functional. The film is modelled by 6 periodic cells, with no surface, which were chosen from 32 for a low energy, a wide gap and few dangling bonds. First learned NEP potentials quenched them from the melt at about 20 K/ps and a chosen density, with springs against gas molecules, and the learned PET-MAD-S 1.6 annealed those. r²SCAN then aged each by keeping whichever of over 100 local disturbances lowered it, and r²SCAN+rVV10 relaxed it to zero stress. Plain r²SCAN then relaxed its atoms once more. Each site is a random hollow of a cell. The film only relaxes about the defect, and isn't melted or annealed with it, so an impurity that was there during growth may be bonded otherwise. The search can move the defect by a bond or more, and to another place at each charge. Our plane-wave PAW DFT code relaxed each charge at fixed volume and spin, first in r²SCAN (500 eV) from distorted starts and from the neighbouring charges' structures, and then in HSE06 (450 eV) from the best of those, and at some sites also from the bond that two holes make in the cell with nothing added, at Γ. Spin–orbit coupling and zero-point motion are left out. Charged cells have Kumagai and Oba's correction, and vertical levels that of Gake et al., both in our own code, with the film's dielectric constants from perturbation theory in r²SCAN, at Γ in one to three of its cells. A carrier that is trapped away from the defect gets a point charge of its own, even in a neutral cell. Where such a neutral has one pair and no spin, the defect's point charge is shifted by the dipole of the ions' moves. With a distant carrier the correction is rough, and can be off by more than the error stated below.", "known_error": "In our tests, mostly on vacancies, H and main-group guests in oxides and nitrides, a site's thermodynamic level in HSE06 moved by 0.05 eV in VASP at the same structures (root mean square), by 0.2 in a cell four times as large, and by 0.2 with 60% more starts, which moved a mean of six sites by 0.1. Most hardly moved, and a few by 1 eV or more. Those starts moved HSE06's vertical levels by 0.4 eV, and formation energies in both HSE06 and r²SCAN by 0.2, apart from two sites in Si₃N₄. Where we compared them, HSE06's gaps of such cells lay from about 1.5 eV under measured ones (SiO₂ and AlN) to about 1 over (Nb₂O₅), so whether a level near an edge is in a real film's gap isn't settled.", "check_against_measurements": "We found no measured level of an identified defect in an amorphous nitride. In HSE06, eleven vertical levels in amorphous oxides were 0.9 eV from measured absorption, photoemission and detrapping energies (root mean square), which misses our bar of 0.6, though an absorption also has the attraction that these leave out. The error in a change was 1.2 eV, against 2.1 for predicting none. HSE06's thermodynamic levels in two silicate glasses failed against redox potentials in melts: under 80% of pairs were in order, and changes were worse than predicting none. A melt compensates each charge and these cells don't, and the errors follow the defect's charge, by about 1 eV for each unit.", "definitions": "A level is the Fermi level at which two relaxed charges are equal in energy, whatever barrier lies between them. A vertical level keeps the atoms of its first charge, and has no attraction between electron and hole. Each method's edges are its own highest filled and lowest empty levels of the same cell with nothing added. They can be tail states, and they and the film's own traps can lie on the miscoordinated atoms that a fast quench leaves. U is the level at which a charge gains an electron less that at which it loses one. It is given only at sites where every carrier is on or beside the defect, and the spin on the Co changes in both steps with no bond between anions made or broken, so its mean needn't be the difference of the mean levels. A carrier counts as spread if under about half of it lies in a sphere of 15 atoms' volume. So small a cell can't hold a shallow, hydrogen-like state. A state with no unpaired electron is spin-restricted. Some vertical levels' final states were also tried with two unpaired electrons, of parallel or opposed spins, and the lowest that is on or beside the defect counts. Each method has its own state of each charge, which is the lowest that it found before any correction, except that one with a spread carrier has to be 0.7 eV lower to count, and one with a carrier trapped elsewhere 0.5 eV. Charges that weren't tried can be lower, as the film itself can trap further carriers. A bond is any contact within 0.45 Å of the covalent radii's sum that no third atom bridges at over 80°. But two cations, or two anions, that have two N or O neighbours in common count as bonded only if they share a filled orbital near the gap. Formation energies have the Fermi level at the method's own valence edge, and exchange atoms with fcc Co. They leave out what the glass itself gained, where undoing the defect shows a gain. If the Co held all the change, its formal valence would be the charge. An atom's spin or share is that in its Voronoi cell. Where a state lists contacts between the film's cations, two that have an N or O neighbour in common appear only if they share a filled orbital near the gap. A real bond can be missing from that list.", "charges_tried": ["+3", "+2", "+1", "0"], "charges_left_out_as_too_large_for_the_cell": ["+4"], "site": "5 of 6", "place_angstrom": [0.97, 8.29, 9.68], "the_host_cells_atoms_by_number_of_bonds_in_r2scan": {"N": {"3": 62, "4": 2}, "Si": {"4": 46, "5": 2}}, "structure_before_relaxing_made_from_the_r2scan_host": {"lattice_angstrom": [[10.525, -0.231, 0.111], [-0.231, 10.888, -0.115], [0.111, -0.115, 10.634]], "positions_angstrom": {"N1": [6.14, 2.13, 5.63], "N2": [4.15, 8.65, 9.41], "N3": [0.0, 9.87, 6.11], "N4": [9.1, 1.1, 1.69], "N5": [2.66, 4.14, 2.03], "N6": [0.7, 3.73, 5.88], "N7": [0.6, 5.98, 2.21], "N8": [2.1, 9.37, 7.78], "N9": [10.3, 8.04, 4.06], "N10": [5.44, 8.87, 4.57], "N11": [0.12, 5.37, 7.87], "N12": [2.52, 6.54, 8.42], "N13": [10.25, 6.74, 10.46], "N14": [2.95, 8.1, 3.12], "N15": [2.86, 10.4, 5.28], "N16": [4.92, 2.4, 8.09], "N17": [0.61, 7.28, 6.35], "N18": [9.26, -0.08, 9.71], "N19": [9.66, 2.34, 9.97], "N20": [4.09, 3.38, 10.2], "N21": [3.01, 10.22, 1.38], "N22": [3.93, 6.18, 0.25], "N23": [1.98, 7.76, 0.43], "N24": [7.97, 9.68, 3.12], "N25": [8.22, 8.2, 5.68], "N26": [0.35, 0.19, 3.72], "N27": [6.12, 10.61, 1.55], "N28": [1.26, 1.12, 6.49], "N29": [5.15, 4.62, 6.05], "N30": [10.47, 2.83, 3.38], "N31": [7.03, 5.16, 3.85], "N32": [1.1, 1.26, 0.99], "N33": [8.49, 5.02, 9.68], "N34": [3.44, 2.35, 5.84], "N35": [2.41, 1.85, 3.49], "N36": [1.78, 5.57, 4.56], "N37": [8.13, 8.81, 0.47], "N38": [6.83, 9.54, 8.66], "N39": [6.42, 5.4, 0.99], "N40": [5.69, 7.95, 1.97], "N41": [5.95, 7.3, 7.39], "N42": [8.55, 3.98, 1.61], "N43": [3.24, 7.78, 5.89], "N44": [8.38, 3.35, 5.62], "N45": [6.32, 7.19, 10.03], "N46": [8.67, 6.76, 2.26], "N47": [4.72, 10.14, 7.23], "N48": [7.15, 2.58, 10.06], "N49": [4.84, 0.74, 3.73], "N50": [4.03, 1.66, 1.36], "N51": [7.44, 1.88, 3.26], "N52": [3.21, 0.65, 9.47], "N53": [7.64, 5.71, 6.67], "N54": [7.04, 10.66, 5.75], "N55": [5.97, 4.81, 8.76], "N56": [2.23, 3.36, 8.13], "N57": [9.67, 5.49, 4.77], "N58": [7.55, 1.21, 7.78], "N59": [4.93, 3.42, 3.47], "N60": [4.44, 6.27, 3.86], "N61": [1.66, 4.91, 10.36], "N62": [8.75, 7.65, 8.43], "N63": [0.15, 9.09, 1.59], "N64": [9.34, 1.27, 5.51], "Si65": [6.0, 5.54, 7.22], "Si66": [1.6, 10.38, 6.49], "Si67": [8.34, 9.19, 9.41], "Si68": [9.95, 9.41, 3.14], "Si69": [3.11, 4.68, 0.42], "Si70": [2.07, 8.8, 1.75], "Si71": [3.39, 1.04, 4.69], "Si72": [2.76, 0.76, 0.57], "Si73": [5.68, 3.25, 9.38], "Si74": [6.94, 5.61, 9.91], "Si75": [6.44, 10.62, 7.35], "Si76": [1.4, 4.75, 3.05], "Si77": [4.68, 0.23, 2.08], "Si78": [8.56, 3.54, 10.53], "Si79": [7.62, 5.35, 2.2], "Si80": [7.73, 0.42, 2.46], "Si81": [8.31, 1.43, 9.26], "Si82": [0.03, 0.45, 5.46], "Si83": [3.52, 10.02, 8.53], "Si84": [10.05, 1.04, 0.24], "Si85": [0.92, 6.4, 0.55], "Si86": [4.72, 7.88, 3.34], "Si87": [3.43, 2.38, 8.95], "Si88": [5.4, 6.75, 0.8], "Si89": [5.9, 2.08, 3.99], "Si90": [7.67, 7.37, 7.05], "Si91": [4.92, 2.91, 6.47], "Si92": [7.75, 1.63, 6.09], "Si93": [7.14, 9.31, 4.81], "Si94": [3.21, 7.25, 9.87], "Si95": [9.61, 6.15, 8.97], "Si96": [9.91, 2.84, 5.18], "Si97": [3.59, 2.8, 2.58], "Si98": [9.41, 7.81, 1.01], "Si99": [4.15, 9.3, 5.74], "Si100": [8.1, 4.95, 5.23], "Si101": [0.47, 5.53, 5.91], "Si102": [5.34, 4.91, 4.3], "Si103": [8.87, 2.61, 2.54], "Si104": [2.08, 7.7, 7.17], "Si105": [0.91, 1.52, 2.78], "Si106": [9.96, 6.51, 3.39], "Si107": [2.89, 6.87, 4.43], "Si108": [6.92, 9.07, 1.65], "Si109": [1.61, 4.97, 8.63], "Si110": [10.02, 8.13, 5.72], "Si111": [5.72, 8.21, 8.82], "Si112": [1.89, 2.71, 6.55], "Co113": [0.97, 8.29, 9.68]}}, "gap_in_hse06_ev": 4.1, "gap_in_r2scan_ev": 3.12, "levels": [{"charges": "+3/+2", "above_valence_edge_in_hse06_ev": -0.13, "below_conduction_edge_in_hse06_ev": 4.23, "above_valence_edge_in_r2scan_ev": -0.57, "notes_on_hse06": ["Here it lies below the valence edge, so charge +3 is at best metastable.", "Here a carrier lies mainly on the film's atoms beyond the defect's first neighbours at charge +3, in a trap that the film has anyway or that the defect made."]}, {"charges": "+2/+1", "above_valence_edge_in_hse06_ev": 0.62, "below_conduction_edge_in_hse06_ev": 3.48, "above_valence_edge_in_r2scan_ev": -0.17}, {"charges": "+1/0", "above_valence_edge_in_hse06_ev": 2.2, "below_conduction_edge_in_hse06_ev": 1.91, "above_valence_edge_in_r2scan_ev": 1.31}], "vertical_levels": [{"from_charge": "+2", "to_charge": "+1", "above_valence_edge_in_hse06_ev": 1.16, "below_conduction_edge_in_hse06_ev": 2.94}, {"from_charge": "+1", "to_charge": "+2", "above_valence_edge_in_hse06_ev": 0.07, "below_conduction_edge_in_hse06_ev": 4.03}, {"from_charge": "0", "to_charge": "+1", "above_valence_edge_in_hse06_ev": 1.11, "below_conduction_edge_in_hse06_ev": 2.99}], "u_by_charge_in_hse06_ev": {"+1": 1.57}, "states_in_hse06": [{"charge": "+3", "unpaired_electrons": 4, "carriers": "some trapped elsewhere in the film", "formation_energy_in_r2scan_ev": 1.51, "correction_included_in_hse06_ev": 2.3, "bonds_of_the_added_Co": "N at 2.03, N at 2.07, N at 2.18 Å", "atoms_with_most_spin": [{"atom": "Co113", "spin": 2.72}, {"atom": "N54", "spin": 0.7, "from_the_added_atom_angstrom": 6.4, "bonds": "Si at 1.71, Si at 1.76, Si at 2.09 Å"}], "other_minima": [{"uncorrected_energy_over_this_in_hse06_ev": 0.03, "unpaired_electrons": 2}], "unpaired_electrons_tried_in_either_method": [0, 2, 4], "starts": {"HSE06": 5, "r²SCAN": 21}, "largest_force_ev_per_angstrom": 0.021, "relaxed_positions_of_atoms_that_moved_over_0.15_angstrom": {"N13": [10.32, 6.89, 10.35], "Co113": [0.9, 8.78, 9.68]}}, {"charge": "+2", "unpaired_electrons": 3, "carriers": "on or beside the defect", "lowest_of_the_charges_tried_at_fermi_levels": "below 0.62 eV", "formation_energy_in_r2scan_ev": 0.94, "correction_included_in_hse06_ev": 1.28, "bonds_of_the_added_Co": "N at 2.04, N at 2.08, N at 2.18 Å", "atoms_with_most_spin": [{"atom": "Co113", "spin": 2.71}], "other_minima": [{"uncorrected_energy_over_this_in_hse06_ev": 0.57, "unpaired_electrons": 1}], "unpaired_electrons_tried_in_either_method": [1, 3], "starts": {"HSE06": 2, "r²SCAN": 17}, "largest_force_ev_per_angstrom": 0.04, "relaxed_positions_of_atoms_that_moved_over_0.15_angstrom": {"N13": [10.31, 6.89, 10.35], "Co113": [0.89, 8.78, 9.67]}}, {"charge": "+1", "unpaired_electrons": 2, "carriers": "on or beside the defect", "lowest_of_the_charges_tried_at_fermi_levels": "above 0.62 eV and below 2.20 eV", "formation_energy_in_r2scan_ev": 0.77, "correction_included_in_hse06_ev": 0.42, "bonds_of_the_added_Co": "N at 2.12, N at 2.15, N at 2.20 Å", "atoms_with_most_spin": [{"atom": "Co113", "spin": 1.95}], "unpaired_electrons_tried_in_either_method": [0, 2, 4], "starts": {"HSE06": 2, "r²SCAN": 13}, "largest_force_ev_per_angstrom": 0.045, "relaxed_positions_of_atoms_that_moved_over_0.15_angstrom": {"Co113": [0.94, 8.84, 9.63]}}, {"charge": "0", "unpaired_electrons": 1, "carriers": "on or beside the defect", "lowest_of_the_charges_tried_at_fermi_levels": "above 2.20 eV", "formation_energy_in_r2scan_ev": 2.07, "bonds_of_the_added_Co": "N at 1.92, Si at 2.25, N at 2.31 Å", "atoms_with_most_spin": [{"atom": "Co113", "spin": 1.35}, {"atom": "Si67", "spin": -0.2, "from_the_added_atom_angstrom": 2.3, "bonds": "N at 1.71, N at 1.77, N at 1.79, Co at 2.25 Å"}], "other_minima": [{"uncorrected_energy_over_this_in_hse06_ev": 0.52, "unpaired_electrons": 1}, {"uncorrected_energy_over_this_in_hse06_ev": 0.62, "unpaired_electrons": 3}], "unpaired_electrons_tried_in_either_method": [1, 3], "starts": {"HSE06": 3, "r²SCAN": 19}, "largest_force_ev_per_angstrom": 0.018, "relaxed_positions_of_atoms_that_moved_over_0.15_angstrom": {"N18": [9.12, 0.16, 9.88], "N19": [9.66, 2.48, 10.03], "N53": [7.5, 5.62, 6.56], "N62": [8.77, 7.31, 8.23], "Si67": [8.5, 9.41, 9.45], "Si84": [10.02, 1.19, 0.31], "Si95": [9.61, 5.99, 8.92], "Co113": [-0.29, 8.78, 8.18]}}]}